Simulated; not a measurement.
{"material": "amorphous Al₀.₈Ta₀.₂O₁.₇ on Si", "family": "amorphous insulators on silicon, germanium and other cubic channels", "design": {"channel": "Si", "host": "Al", "guest": "Ta", "share": 0.2, "nitrogen": 0}, "what": "one periodic stack of amorphous Al₀.₈Ta₀.₂O₁.₇ and Si(001), with two interfaces", "formula": "Al40Ta10O101Si88", "method": "A stack is periodic, with two abrupt interfaces on Si(001), and has no native oxide, interlayer, hydrogen or fixed charge. The insulator has just enough extra anions to take the electrons of the faces' cut bonds. The insulator was melted and quenched between the faces by the learned potential PET-MAD, with every mass set to 25 u, under restraints that keep the channel whole, its back bonds free of anions, the anions apart and the film unpolarised. Then r²SCAN relaxed it for up to about eight steps at one k-point, with the channel's inner planes held, and lined up the two sides by the potentials at their atoms. The insulator's edges are medians over 6 cells of the glass alone, which PET-MAD quenched and r²SCAN relaxed. They are from PBE0 with 1/ε∞ of exact exchange, in one snapshot of PET-MAD's zero-point and 300 K vibrations. The channel's edges are HSE06's at r²SCAN's lattice, with the valence edge raised as spin–orbit coupling raises r²SCAN's. The code is our DFT code, but for the channel's lattice and spin–orbit shift and the glass's ε∞, which are VASP's.", "check_against_measurements": {"summary": "This method failed its check, against internal photoemission from one group on 12 channels and photoemission from seven groups on silicon. Between channels, a change in the insulator's conduction edge over the channel's valence edge was 0.68 eV off (root mean square), where 0.5 was allowed and predicting no change gives 0.70. A change of insulator was 0.69 eV off for electrons, against 0.64, and 0.87 for holes, against 0.92. Without silica, both were about twice as far off as predicting no change. Against internal photoemission, the conduction edges of insulators other than silica lay 0.5 eV too low on silicon, on average, and 0.5 eV too high on germanium. Barriers for holes were 0.7 eV too high on average, and Al₂O₃'s and HfO₂'s on silicon 0.9 to 2.3 eV too high. Nine of the alloy channels weren't compared, SiGe among them. The channel's gap, which the barrier for electrons subtracts, is unchecked, as are the density, the permittivity and the bonds.", "properties": {}}, "caveats": ["The potential feels no long-range field, and it sets where the ions near the interface end up, and so the interface's dipole. Melting eight pairs again in r²SCAN moved their mean barriers by up to 0.7 eV, and the standard errors leave that out.", "A stack has a gap if r²SCAN gives it over 0.3 eV at its one k-point. The others are averaged in, and the mean is unsound if they are the majority.", "By our own rule, a cell is partly crystallised if its cations' strongest Bragg peak is over half a perfect crystal's. Glassy ones have 0.15 to 0.4 of it, and some lie between.", "The hybrid's gaps of these glasses can miss those of real films by about 2 eV either way. Silica's is 9.9 eV against a measured 8.9 (Afanas'ev and Stesmans, 2000)."], "why_null": "On silicon, melts by this potential put the conduction edges of Al₂O₃, AlN and ZrO₂ 0.9 to 1.7 eV below those from internal photoemission, so such melts' barriers are left null where the cations are mostly Al or mostly Zr.", "against_photoemission": "This very pair wasn't compared. In the check's Al₂O₃ on Si, the insulator's conduction edge over the channel's valence edge is 1.37 eV below the median of 4 series of measurements (whose values span 0.6 eV), and the barrier for holes is 1.87 eV above the median of 6 series of measurements (whose values span 1.0 eV). This design may miss by another amount.", "this_stack": {"electron_barrier_ev": null, "hole_barrier_ev": null, "r2scan_gap_at_one_k_point_ev": 0.426}, "mean_of_all_stacks": {"electron_barrier_ev": null, "hole_barrier_ev": null, "percent_with_a_gap": 60.0}, "partly_crystallised": false, "strongest_bragg_peak_of_the_cations": 0.222, "mean_atom_of_the_channel_faces": {"bonds_to_insulator_anions": 2.0, "bonds_to_insulator_cations": 0.0, "bonds_along_the_face": 0.0, "share_with_under_four_bonds": 0.0}, "largest_force_left_ev_angstrom": 0.036, "quench_ps": 13.8, "structure_from_learned_potential": {"lattice_angstrom": [[10.88, 0.0, 0.0], [0.0, 10.88, 0.0], [0.0, 0.0, 31.76]], "sites_fractional": [["Si", 0.9682, 0.9899, 0.4306], ["Si", 0.2714, 0.2718, 0.4289], ["Si", 0.9877, 0.4912, 0.4299], ["Si", 0.2694, 0.7823, 0.4322], ["Si", 0.4882, 0.9758, 0.4306], ["Si", 0.7737, 0.2901, 0.4291], ["Si", 0.4714, 0.4903, 0.4284], ["Si", 0.7746, 0.7657, 0.4194], ["Si", 0.1266, 0.3775, 0.3871], ["Si", 0.3806, 0.1244, 0.3885], ["Si", 0.1249, 0.8874, 0.3892], ["Si", 0.3661, 0.6333, 0.3867], ["Si", 0.6245, 0.3873, 0.3869], ["Si", 0.8709, 0.1358, 0.3873], ["Si", 0.6204, 0.8723, 0.3836], ["Si", 0.8879, 0.6248, 0.3818], ["Si", 0.002, 0.2515, 0.3436], ["Si", 0.2518, 0.0049, 0.3442], ["Si", 0.0099, 0.7575, 0.3426], ["Si", 0.2481, 0.5028, 0.3432], ["Si", 0.5039, 0.2518, 0.3445], ["Si", 0.749, 0.004, 0.3436], ["Si", 0.4969, 0.747, 0.3422], ["Si", 0.7515, 0.5036, 0.3421], ["Si", 0.125, 0.125, 0.2997], ["Si", 0.375, 0.375, 0.2997], ["Si", 0.125, 0.625, 0.2997], ["Si", 0.375, 0.875, 0.2997], ["Si", 0.625, 0.125, 0.2997], ["Si", 0.875, 0.375, 0.2997], ["Si", 0.625, 0.625, 0.2997], ["Si", 0.875, 0.875, 0.2997], ["Si", 0.0, 0.0, 0.2569], ["Si", 0.25, 0.25, 0.2569], ["Si", 0.0, 0.5, 0.2569], ["Si", 0.25, 0.75, 0.2569], ["Si", 0.5, 0.0, 0.2569], ["Si", 0.75, 0.25, 0.2569], ["Si", 0.5, 0.5, 0.2569], ["Si", 0.75, 0.75, 0.2569], ["Si", 0.125, 0.375, 0.2141], ["Si", 0.375, 0.125, 0.2141], ["Si", 0.125, 0.875, 0.2141], ["Si", 0.375, 0.625, 0.2141], ["Si", 0.625, 0.375, 0.2141], ["Si", 0.875, 0.125, 0.2141], ["Si", 0.625, 0.875, 0.2141], ["Si", 0.875, 0.625, 0.2141], ["Si", 0.0, 0.25, 0.1713], ["Si", 0.25, 0.0, 0.1713], ["Si", 0.0, 0.75, 0.1713], ["Si", 0.25, 0.5, 0.1713], ["Si", 0.5, 0.25, 0.1713], ["Si", 0.75, 0.0, 0.1713], ["Si", 0.5, 0.75, 0.1713], ["Si", 0.75, 0.5, 0.1713], ["Si", 0.125, 0.125, 0.1285], ["Si", 0.375, 0.375, 0.1285], ["Si", 0.125, 0.625, 0.1285], ["Si", 0.375, 0.875, 0.1285], ["Si", 0.625, 0.125, 0.1285], ["Si", 0.875, 0.375, 0.1285], ["Si", 0.625, 0.625, 0.1285], ["Si", 0.875, 0.875, 0.1285], ["Si", 0.9999, 0.9978, 0.0877], ["Si", 0.2569, 0.2502, 0.0836], ["Si", 0.997, 0.5023, 0.0837], ["Si", 0.2511, 0.7484, 0.0847], ["Si", 0.4969, 0.0013, 0.0848], ["Si", 0.745, 0.2582, 0.0869], ["Si", 0.4964, 0.4974, 0.085], ["Si", 0.7576, 0.7443, 0.0852], ["Si", 0.1314, 0.3816, 0.0429], ["Si", 0.3808, 0.1262, 0.0369], ["Si", 0.1171, 0.8701, 0.0439], ["Si", 0.3733, 0.6192, 0.0408], ["Si", 0.6172, 0.3725, 0.0407], ["Si", 0.8789, 0.1343, 0.0499], ["Si", 0.628, 0.8711, 0.0467], ["Si", 0.8777, 0.6263, 0.0361], ["Si", 0.019, 0.2363, 0.0061], ["Si", 0.2126, 0.0233, 0.0052], ["Si", 0.0321, 0.7316, 0.9924], ["Si", 0.2343, 0.5125, 0.9943], ["Si", 0.544, 0.2151, 0.9916], ["Si", 0.7513, 0.0111, 0.0112], ["Si", 0.5173, 0.7361, 0.0034], ["Si", 0.712, 0.5249, 0.0001], ["O", 0.843, 0.3244, 0.5515], ["O", 0.8797, 0.6317, 0.849], ["O", 0.0213, 0.4699, 0.7896], ["Al", 0.5856, 0.9601, 0.8745], ["Al", 0.5019, 0.8332, 0.7233], ["O", 0.0017, 0.7873, 0.9462], ["Al", 0.0378, 0.8498, 0.7692], ["O", 0.9775, 0.6757, 0.6461], ["O", 0.9508, 0.7819, 0.504], ["O", 0.757, 0.6523, 0.6939], ["Al", 0.8716, 0.9889, 0.8373], ["Ta", 0.3195, 0.5628, 0.6808], ["Al", 0.7941, 0.1522, 0.6403], ["O", 0.7471, 0.8324, 0.6534], ["O", 0.4807, 0.3034, 0.6124], ["O", 0.9468, 0.551, 0.9285], ["Al", 0.6468, 0.1717, 0.9043], ["O", 0.8032, 0.1249, 0.8201], ["O", 0.2548, 0.0817, 0.8083], ["O", 0.3396, 0.7275, 0.8932], ["O", 0.8187, 0.7941, 0.8977], ["O", 0.3498, 0.1608, 0.5522], ["O", 0.173, 0.1558, 0.8968], ["O", 0.6052, 0.5329, 0.6385], ["Ta", 0.3068, 0.4103, 0.8903], ["O", 0.8668, 0.9262, 0.7359], ["O", 0.9301, 0.1442, 0.6071], ["O", 0.5789, 0.8008, 0.8663], ["O", 0.9858, 0.9163, 0.572], ["O", 0.402, 0.6335, 0.5545], ["O", 0.6304, 0.6024, 0.8387], ["O", 0.0907, 0.6709, 0.8694], ["O", 0.1153, 0.9707, 0.7374], ["O", 0.4322, 0.025, 0.6316], ["O", 0.9515, 0.0125, 0.8857], ["O", 0.8415, 0.9529, 0.9768], ["Al", 0.4798, 0.2771, 0.5572], ["O", 0.1606, 0.7754, 0.7953], ["Al", 0.7033, 0.3008, 0.5249], ["O", 0.45, 0.8086, 0.9647], ["O", 0.3137, 0.8387, 0.5753], ["O", 0.4313, 0.5165, 0.8782], ["O", 0.9915, 0.4902, 0.6014], ["O", 0.608, 0.1758, 0.5432], ["O", 0.3802, 0.878, 0.4452], ["O", 0.9924, 0.0274, 0.4798], ["O", 0.7298, 0.335, 0.8125], ["Al", 0.3463, 0.2283, 0.8076], ["Al", 0.8658, 0.2651, 0.8418], ["O", 0.5573, 0.9601, 0.6953], ["Al", 0.0232, 0.0064, 0.6135], ["O", 0.5009, 0.5492, 0.4736], ["O", 0.9307, 0.4006, 0.866], ["O", 0.0298, 0.2192, 0.7393], ["O", 0.7804, 0.2609, 0.8949], ["Al", 0.7245, 0.9237, 0.7674], ["Al", 0.4787, 0.6641, 0.8585], ["O", 0.364, 0.6945, 0.8191], ["Al", 0.2655, 0.6843, 0.5787], ["O", 0.7638, 0.9306, 0.5238], ["O", 0.2501, 0.324, 0.7792], ["O", 0.2775, 0.4406, 0.9512], ["Al", 0.632, 0.6899, 0.6534], ["Al", 0.5291, 0.1037, 0.7228], ["O", 0.2186, 0.2308, 0.4744], ["O", 0.5008, 0.9475, 0.5542], ["Al", 0.5811, 0.9481, 0.6384], ["Al", 0.0187, 0.4952, 0.6582], ["O", 0.5767, 0.4959, 0.759], ["O", 0.5186, 0.688, 0.6977], ["O", 0.1416, 0.6282, 0.9848], ["Al", 0.6117, 0.0228, 0.5229], ["Ta", 0.3439, 0.878, 0.923], ["Al", 0.9485, 0.2949, 0.6995], ["Al", 0.2474, 0.2703, 0.5255], ["O", 0.6304, 0.7941, 0.7559], ["O", 0.5872, 0.4056, 0.5408], ["O", 0.3739, 0.1114, 0.7333], ["O", 0.7403, 0.3073, 0.6395], ["O", 0.3775, 0.3755, 0.4379], ["Al", 0.6566, 0.6346, 0.7379], ["O", 0.9644, 0.2975, 0.9624], ["O", 0.1152, 0.6646, 0.5574], ["Al", 0.2692, 0.0129, 0.7556], ["Al", 0.74, 0.7291, 0.8521], ["O", 0.4998, 0.2619, 0.7859], ["O", 0.7222, 0.2509, 0.4743], ["O", 0.881, 0.3905, 0.4405], ["Al", 0.4831, 0.7849, 0.5661], ["Ta", 0.8868, 0.7908, 0.6826], ["O", 0.1132, 0.2865, 0.5563], ["O", 0.783, 0.5777, 0.7714], ["Al", 0.977, 0.6478, 0.5882], ["O", 0.6158, 0.6336, 0.9856], ["O", 0.4488, 0.9911, 0.9021], ["Ta", 0.975, 0.3126, 0.5872], ["O", 0.6347, 0.0628, 0.7651], ["Al", 0.954, 0.6959, 0.9007], ["O", 0.435, 0.4309, 0.6931], ["Al", 0.2193, 0.7516, 0.8514], ["Ta", 0.7647, 0.7488, 0.5193], ["Al", 0.8491, 0.935, 0.9234], ["O", 0.8654, 0.154, 0.6913], ["O", 0.1147, 0.1296, 0.9921], ["O", 0.0095, 0.3256, 0.6497], ["O", 0.9804, 0.9438, 0.6652], ["O", 0.544, 0.2392, 0.941], ["Ta", 0.5827, 0.3676, 0.6514], ["O", 0.9364, 0.46, 0.7074], ["Ta", 0.3347, 0.0126, 0.5863], ["Al", 0.9388, 0.9379, 0.5208], ["O", 0.74, 0.6936, 0.4639], ["Al", 0.9772, 0.0514, 0.7169], ["O", 0.9746, 0.7178, 0.7369], ["O", 0.3637, 0.8696, 0.7502], ["O", 0.6063, 0.7307, 0.536], ["O", 0.2098, 0.908, 0.8733], ["Al", 0.6844, 0.4884, 0.8042], ["O", 0.8356, 0.6631, 0.5648], ["O", 0.0278, 0.215, 0.8261], ["O", 0.0033, 0.9492, 0.8106], ["O", 0.1796, 0.0421, 0.6092], ["O", 0.2971, 0.6524, 0.6318], ["O", 0.3615, 0.3825, 0.5345], ["O", 0.6854, 0.0556, 0.6242], ["O", 0.0332, 0.5495, 0.4742], ["O", 0.237, 0.9524, 0.9608], ["Al", 0.0784, 0.6825, 0.4998], ["O", 0.547, 0.7927, 0.6191], ["O", 0.5631, 0.0205, 0.4713], ["O", 0.5825, 0.1195, 0.8534], ["O", 0.7066, 0.0137, 0.9076], ["Al", 0.6458, 0.1839, 0.8065], ["O", 0.8611, 0.8829, 0.4324], ["O", 0.3617, 0.2748, 0.8605], ["Al", 0.9336, 0.5594, 0.7527], ["Al", 0.4969, 0.3627, 0.7417], ["O", 0.1703, 0.4549, 0.8611], ["O", 0.2095, 0.7374, 0.4762], ["Al", 0.0214, 0.5292, 0.8452], ["O", 0.6494, 0.1083, 0.9931], ["O", 0.7386, 0.4477, 0.9562], ["Al", 0.2987, 0.7351, 0.7724], ["Ta", 0.1221, 0.0632, 0.8562], ["O", 0.5752, 0.2571, 0.7049], ["O", 0.7622, 0.8787, 0.82], ["Al", 0.0927, 0.3088, 0.7841], ["Al", 0.4659, 0.5091, 0.5246], ["O", 0.285, 0.6394, 0.7303], ["Ta", 0.8775, 0.3971, 0.9252], ["O", 0.1713, 0.4878, 0.6753]]}, "structure_after_r2scan": {"lattice_angstrom": [[10.88, 0.0, 0.0], [0.0, 10.88, 0.0], [0.0, 0.0, 31.76]], "sites_fractional": [["Si", 0.9685, 0.9854, 0.4296], ["Si", 0.273, 0.268, 0.4272], ["Si", 0.9885, 0.485, 0.4288], ["Si", 0.2694, 0.7785, 0.4314], ["Si", 0.4887, 0.9714, 0.4301], ["Si", 0.7744, 0.2856, 0.4282], ["Si", 0.4725, 0.4859, 0.4278], ["Si", 0.7745, 0.7627, 0.419], ["Si", 0.1271, 0.3735, 0.3864], ["Si", 0.3829, 0.1214, 0.3882], ["Si", 0.1248, 0.884, 0.3891], ["Si", 0.3671, 0.6302, 0.387], ["Si", 0.625, 0.3842, 0.387], ["Si", 0.8715, 0.1325, 0.3871], ["Si", 0.6208, 0.8694, 0.3836], ["Si", 0.8882, 0.6219, 0.3821], ["Si", 0.0009, 0.2499, 0.343], ["Si", 0.2518, 0.0032, 0.344], ["Si", 0.0086, 0.7558, 0.3424], ["Si", 0.248, 0.5014, 0.343], ["Si", 0.5036, 0.2508, 0.3439], ["Si", 0.7488, 0.0021, 0.3433], ["Si", 0.496, 0.7457, 0.3419], ["Si", 0.7509, 0.5021, 0.3421], ["Si", 0.125, 0.125, 0.2997], ["Si", 0.375, 0.375, 0.2997], ["Si", 0.125, 0.625, 0.2997], ["Si", 0.375, 0.875, 0.2997], ["Si", 0.625, 0.125, 0.2997], ["Si", 0.875, 0.375, 0.2997], ["Si", 0.625, 0.625, 0.2997], ["Si", 0.875, 0.875, 0.2997], ["Si", 0.0, 0.0, 0.2569], ["Si", 0.25, 0.25, 0.2569], ["Si", 0.0, 0.5, 0.2569], ["Si", 0.25, 0.75, 0.2569], ["Si", 0.5, 0.0, 0.2569], ["Si", 0.75, 0.25, 0.2569], ["Si", 0.5, 0.5, 0.2569], ["Si", 0.75, 0.75, 0.2569], ["Si", 0.125, 0.375, 0.2141], ["Si", 0.375, 0.125, 0.2141], ["Si", 0.125, 0.875, 0.2141], ["Si", 0.375, 0.625, 0.2141], ["Si", 0.625, 0.375, 0.2141], ["Si", 0.875, 0.125, 0.2141], ["Si", 0.625, 0.875, 0.2141], ["Si", 0.875, 0.625, 0.2141], ["Si", 0.0, 0.25, 0.1713], ["Si", 0.25, 0.0, 0.1713], ["Si", 0.0, 0.75, 0.1713], ["Si", 0.25, 0.5, 0.1713], ["Si", 0.5, 0.25, 0.1713], ["Si", 0.75, 0.0, 0.1713], ["Si", 0.5, 0.75, 0.1713], ["Si", 0.75, 0.5, 0.1713], ["Si", 0.125, 0.125, 0.1285], ["Si", 0.375, 0.375, 0.1285], ["Si", 0.125, 0.625, 0.1285], ["Si", 0.375, 0.875, 0.1285], ["Si", 0.625, 0.125, 0.1285], ["Si", 0.875, 0.375, 0.1285], ["Si", 0.625, 0.625, 0.1285], ["Si", 0.875, 0.875, 0.1285], ["Si", 0.0004, 0.9965, 0.0877], ["Si", 0.2576, 0.2493, 0.0833], ["Si", 0.9971, 0.5018, 0.0839], ["Si", 0.2505, 0.7477, 0.0847], ["Si", 0.4974, 0.0006, 0.0848], ["Si", 0.7457, 0.257, 0.0868], ["Si", 0.497, 0.4953, 0.0849], ["Si", 0.7566, 0.7452, 0.0847], ["Si", 0.1292, 0.3795, 0.0429], ["Si", 0.381, 0.1226, 0.0359], ["Si", 0.116, 0.8678, 0.0432], ["Si", 0.3714, 0.6162, 0.0412], ["Si", 0.6167, 0.3686, 0.04], ["Si", 0.8776, 0.1313, 0.0498], ["Si", 0.6264, 0.8715, 0.0458], ["Si", 0.8766, 0.6238, 0.0357], ["Si", 0.0191, 0.2315, 0.0066], ["Si", 0.2124, 0.0194, 0.0044], ["Si", 0.0291, 0.7283, 0.9923], ["Si", 0.2309, 0.511, 0.9949], ["Si", 0.5433, 0.2114, 0.9909], ["Si", 0.7509, 0.0105, 0.0102], ["Si", 0.5171, 0.7305, 0.0046], ["Si", 0.7113, 0.5212, 0.9998], ["O", 0.8487, 0.3067, 0.5519], ["O", 0.8776, 0.6164, 0.8476], ["O", 0.0206, 0.4538, 0.79], ["Al", 0.5847, 0.9451, 0.8765], ["Al", 0.4954, 0.815, 0.7224], ["O", 0.9924, 0.7815, 0.9451], ["Al", 0.0372, 0.8304, 0.7692], ["O", 0.9897, 0.6508, 0.6462], ["O", 0.9543, 0.7729, 0.5024], ["O", 0.7513, 0.6562, 0.697], ["Al", 0.8671, 0.9687, 0.8375], ["Ta", 0.3229, 0.5472, 0.6809], ["Al", 0.7967, 0.1325, 0.6409], ["O", 0.7757, 0.7797, 0.6381], ["O", 0.4845, 0.2885, 0.6119], ["O", 0.9473, 0.5383, 0.9262], ["Al", 0.6453, 0.1556, 0.907], ["O", 0.8005, 0.1066, 0.8209], ["O", 0.2525, 0.0673, 0.8074], ["O", 0.3386, 0.7167, 0.8929], ["O", 0.818, 0.7816, 0.8955], ["O", 0.3544, 0.1457, 0.5498], ["O", 0.1711, 0.1425, 0.8957], ["O", 0.6147, 0.5151, 0.6406], ["Ta", 0.3059, 0.3981, 0.8921], ["O", 0.857, 0.9073, 0.7322], ["O", 0.9313, 0.126, 0.6073], ["O", 0.5786, 0.7867, 0.8661], ["O", 0.9878, 0.9038, 0.5699], ["O", 0.4091, 0.6193, 0.5548], ["O", 0.6285, 0.5878, 0.8378], ["O", 0.0888, 0.6582, 0.8685], ["O", 0.1113, 0.9523, 0.7367], ["O", 0.4272, 0.0222, 0.6307], ["O", 0.9528, 0.9953, 0.8849], ["O", 0.8424, 0.9474, 0.9771], ["Al", 0.4851, 0.263, 0.5563], ["O", 0.1599, 0.7601, 0.7956], ["Al", 0.7084, 0.287, 0.5246], ["O", 0.4462, 0.7984, 0.9653], ["O", 0.3193, 0.8233, 0.5754], ["O", 0.4287, 0.5047, 0.8784], ["O", 0.0028, 0.4685, 0.6009], ["O", 0.6146, 0.1612, 0.5438], ["O", 0.3789, 0.8754, 0.4443], ["O", 0.9943, 0.0215, 0.4791], ["O", 0.726, 0.3163, 0.8123], ["Al", 0.3432, 0.2142, 0.8096], ["Al", 0.8618, 0.2477, 0.843], ["O", 0.5528, 0.9417, 0.6945], ["Al", 0.0241, 0.9891, 0.6124], ["O", 0.5051, 0.5406, 0.4738], ["O", 0.9257, 0.3853, 0.8655], ["O", 0.0301, 0.204, 0.7405], ["O", 0.7776, 0.2459, 0.8956], ["Al", 0.7201, 0.9036, 0.7662], ["Al", 0.4766, 0.6518, 0.8589], ["O", 0.3638, 0.6808, 0.8189], ["Al", 0.2703, 0.6686, 0.5779], ["O", 0.7665, 0.9176, 0.5232], ["O", 0.2485, 0.3093, 0.7803], ["O", 0.2756, 0.4358, 0.9522], ["Al", 0.6373, 0.6748, 0.6525], ["Al", 0.5259, 0.086, 0.7232], ["O", 0.2211, 0.2228, 0.4728], ["O", 0.5076, 0.9339, 0.5564], ["Al", 0.5674, 0.9401, 0.6374], ["Al", 0.0256, 0.4748, 0.6581], ["O", 0.5722, 0.4779, 0.7595], ["O", 0.515, 0.6693, 0.697], ["O", 0.14, 0.627, 0.9823], ["Al", 0.6167, 0.0079, 0.5229], ["Ta", 0.3412, 0.8664, 0.9241], ["Al", 0.9519, 0.2779, 0.7001], ["Al", 0.2521, 0.2574, 0.5238], ["O", 0.619, 0.7772, 0.7569], ["O", 0.5917, 0.3912, 0.5406], ["O", 0.3696, 0.0929, 0.7307], ["O", 0.7389, 0.2849, 0.6396], ["O", 0.3763, 0.3733, 0.4381], ["Al", 0.6502, 0.6192, 0.7393], ["O", 0.9608, 0.2904, 0.9628], ["O", 0.1207, 0.6498, 0.5565], ["Al", 0.2652, 0.9985, 0.7549], ["Al", 0.7378, 0.7139, 0.8511], ["O", 0.4957, 0.2405, 0.7858], ["O", 0.7237, 0.2422, 0.4735], ["O", 0.8803, 0.3869, 0.4407], ["Al", 0.489, 0.7703, 0.5675], ["Ta", 0.8914, 0.7703, 0.6791], ["O", 0.1197, 0.2654, 0.5561], ["O", 0.7799, 0.5554, 0.7698], ["Al", 0.9843, 0.6245, 0.5873], ["O", 0.6165, 0.6312, 0.9849], ["O", 0.4484, 0.9777, 0.9036], ["Ta", 0.9815, 0.2927, 0.5869], ["O", 0.6317, 0.0443, 0.765], ["Al", 0.9523, 0.6831, 0.8996], ["O", 0.435, 0.4125, 0.6931], ["Al", 0.2193, 0.7382, 0.8517], ["Ta", 0.7722, 0.734, 0.5193], ["Al", 0.8558, 0.9159, 0.9248], ["O", 0.8683, 0.1377, 0.6914], ["O", 0.1158, 0.1272, 0.991], ["O", 0.0118, 0.3059, 0.65], ["O", 0.9811, 0.9267, 0.6639], ["O", 0.536, 0.234, 0.9397], ["Ta", 0.5842, 0.3495, 0.652], ["O", 0.938, 0.4442, 0.7068], ["Ta", 0.3355, 0.9994, 0.5842], ["Al", 0.9403, 0.9283, 0.5189], ["O", 0.7373, 0.6899, 0.4639], ["Al", 0.9723, 0.0299, 0.7169], ["O", 0.976, 0.6991, 0.7368], ["O", 0.358, 0.8535, 0.7491], ["O", 0.618, 0.7169, 0.5409], ["O", 0.2074, 0.895, 0.8723], ["Al", 0.6825, 0.4705, 0.8045], ["O", 0.8495, 0.6324, 0.5597], ["O", 0.0239, 0.1994, 0.8264], ["O", 0.9973, 0.9337, 0.8088], ["O", 0.1809, 0.0251, 0.6073], ["O", 0.2988, 0.6338, 0.6313], ["O", 0.366, 0.3687, 0.5344], ["O", 0.6928, 0.0264, 0.628], ["O", 0.0381, 0.5411, 0.4731], ["O", 0.2319, 0.9462, 0.9596], ["Al", 0.0823, 0.6736, 0.4987], ["O", 0.5442, 0.782, 0.6222], ["O", 0.5604, 0.0107, 0.4724], ["O", 0.5808, 0.1028, 0.8548], ["O", 0.7099, 0.9971, 0.9075], ["Al", 0.6433, 0.1641, 0.8076], ["O", 0.8598, 0.8798, 0.433], ["O", 0.3603, 0.2626, 0.8617], ["Al", 0.9333, 0.5426, 0.7529], ["Al", 0.4932, 0.3439, 0.7422], ["O", 0.1685, 0.4406, 0.8629], ["O", 0.2126, 0.7331, 0.4762], ["Al", 0.019, 0.513, 0.8462], ["O", 0.6562, 0.1094, 0.9875], ["O", 0.7357, 0.4445, 0.9552], ["Al", 0.2965, 0.7187, 0.7724], ["Ta", 0.1182, 0.0475, 0.8562], ["O", 0.5738, 0.239, 0.7053], ["O", 0.762, 0.8579, 0.8178], ["Al", 0.0908, 0.2933, 0.7851], ["Al", 0.4712, 0.4949, 0.5241], ["O", 0.2828, 0.6228, 0.7301], ["Ta", 0.8724, 0.3861, 0.9253], ["O", 0.1779, 0.4663, 0.6756]]}, "definitions": "The barrier for holes is the channel's valence edge less the insulator's, and that for electrons is the insulator's conduction edge less the channel's. By our own rule, the glass's valence edge passes over one filled level for every 20 anions, which in oxides usually puts it 0.2 to 0.7 eV under the highest, and with nitrogen can put it further. Its conduction edge passes over up to as many empty levels that are spread over fewer than ten atoms.", "run_times": ["r²SCAN and HSE06 on the channel's crystal in our DFT code (8 atoms): 26 s on 16 vCPUs (Intel Xeon).", "melt, quench and vibrations of the glass with PET-MAD, 6 runs (119 atoms): 1,177 to 2,408 s each on 4 vCPUs (AMD EPYC, Intel Xeon).", "r²SCAN relaxation of the glass in our DFT code, 6 runs (119 atoms): 113 to 443 s each on 16 vCPUs (AMD EPYC, Intel Xeon).", "levels of the glass in our DFT code, once with HSE06 and twice with dielectric-dependent PBE0, 6 runs (119 atoms): 193 to 352 s each on 16 vCPUs (AMD EPYC, Intel Xeon).", "melt and quench of the insulator on the channel with PET-MAD, 10 runs (239 atoms): 694 to 1,886 s each on 16 vCPUs (AMD EPYC, Intel Xeon).", "r²SCAN relaxation of the stack in our DFT code, 10 runs (239 atoms): 108 to 415 s each on 16 vCPUs (AMD EPYC, Intel Xeon)."]}